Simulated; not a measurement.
{"formula": "SnGe2O6", "space_group": "C2/c", "property": "band gap under pressure", "method": {"name": "r²SCAN, from cells of slightly less and more volume with the shape and atoms relaxed, at 0 K", "program": "dft", "known_error": "In our tests of r²SCAN on nine mostly stiff crystals without moments, the gap's dE/d ln V was on average 1.0 eV from the measured one and its dE/dP 7 meV per GPa, though a soft crystal's error per GPa can be many times that."}, "notes": ["The slopes leave out spin–orbit coupling, which can change them.", "The remaining notes are on the crystal's structure and ground state.", "The gap in r²SCAN is typically 20 to 30% too narrow, by our tests."], "caution": "Some of these results are doubtful; see the notes after them.", "values": {"gap_slope_with_pressure_meV_per_GPa": null, "gap_slope_with_log_volume_eV": null, "least_direct_gap_slope_with_log_volume_eV": -4.61, "hydrostatic_bulk_modulus_GPa": 76.9}, "structure": {"cell": {"a": 9.994, "b": 9.06, "c": 5.605, "beta": 109.53}, "sites": [["Sn", "4e", 0, 0.1014, 0.25], ["Ge", "8f", 0.1979, 0.4127, 0.2429], ["O", "8f", 0.1125, 0.07, 0.6367], ["O", "8f", 0.1306, 0.4908, 0.4617], ["O", "8f", 0.1507, 0.2291, 0.2036]], "relaxed_in": "r²SCAN", "starting_structure": "a calculated one from the Materials Project"}, "ground_state": {"method": "r²SCAN", "program": "dft", "energy_above_hull_meV_per_atom": 78, "band_gap_eV": 3.06, "band_gap_with_spin_orbit_eV": 3.06, "magnetic_order": "none"}, "notes_on_the_results": {"notes": ["With 2% less and more volume (steps of 0.02 in ln V), and the shape and atoms relaxed, the pressure changes by +1.47 and −1.61 GPa, which is a bulk modulus of 76.9 GPa. Each 1% of volume changes a by 0.41%, b by 0.23% and c by 0.35%, and the angles too.", "The r²SCAN gap changes by +38 meV when squeezed and by −68 meV when stretched. Those make no single slope. The squeezed side alone gives a dE/d ln V of −1.90 eV and the stretched side −3.42, and neither counts as a result.", "The least direct gap changes by +88 meV when squeezed and by −96 meV when stretched, so its dE/d ln V is −4.61 eV and its dE/dP is 60.0 meV per GPa."]}, "run_times": {"this_property": ["r²SCAN relaxation in a fixed cell, 9 runs (18 atoms, 168 k-points): from 13 s (3 steps) to 39 s (7 steps) on 16 vCPUs, summing to 3.3 min.", "r²SCAN single point with band energies, 3 runs (18 atoms, 36 k-points, bands at 58 k-points): 8 to 9 s each on 16 vCPUs (AMD EPYC), summing to 25 s.", "Together these used 60 vCPU-minutes."]}}